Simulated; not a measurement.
{"stack_from_the_bottom_up": "Ir2Si-terminated IrSi(101) | about 7.5 Cl atoms per nm² | Ir2Si-terminated IrSi(101)", "subject": "The electrical resistance and the adhesion of a join that holds foreign atoms, such as an etch, a precursor or the air leaves, as at the floor of a via in a chip's wiring.", "series": ["Conductors on both sides of about 7.5 Cl atoms per nm² (what changes is the conductor)", "About 7.5 foreign atoms per nm² between two crystals of Ir2Si-terminated IrSi(101) (what changes is their element)"], "method": {"structure": "Plane-wave PAW r²SCAN in our DFT code, at 0 K, with a smooth cutoff centred on 570 eV and no spin–orbit coupling. The slab has 150 atoms and 82 Å², with vacuum beyond it and a dipole correction. Its crystals share one plane lattice, at which each bulk was relaxed along the normal. Each lead's outer planes keep that bulk's spacing, and the upper ones move as one block. The rest was relaxed with 10 k-points in the plane and 0.2 eV of Gaussian smearing, without spin.", "search": "The learned potentials PET-MAD-XS and PET-MAD proposed forms, in 900 relaxations and short anneals. Those varied each crystal's translation and twin, the foreign atoms' places, those of a compound's unlike atoms, and the number of each lead's atoms at its face (by whole formula units), which come from or go to its bulk. 3 of 4 independent searches ended within 0.01 J/m² of PET-MAD's lowest. r²SCAN relaxed 13 forms, and the lowest that kept both leads' crystals whole is given, whose start PET-MAD had put 0.05 J/m² over its own. The faces, their orientation and the repeat were chosen, and the foreign atoms were kept at the join and from forming a gas's molecules, so their loss wasn't tried.", "resistance": "Landauer transmission at zero bias between two semi-infinite perfect crystals, from plane-wave PAW DFT in our DFT code, in r²SCAN, PBEsol, LAK (the meta-GGA of Lebeda, Aschebrock and Kümmel) and PBEsol+SOC (with spin–orbit coupling), all on one structure. The junction's potential comes from a slab of 258 atoms, with about 15 Å or more of each crystal, k-points that span 38 Å or more, a Gaussian smearing of 0.1 eV and no search for lower electronic states. Each crystal's potential comes from a bulk run of its own. The plane waves fade out smoothly around 570 eV in r²SCAN, 390 eV in PBEsol, 570 eV in LAK and 390 eV in PBEsol+SOC. The conductance per area, G, is averaged over the electrons' energies at 300 K, with the atoms at rest, and is summed over 826 inequivalent k-points in r²SCAN, which the program refined. With G₁ and G₂ the perfect crystals' ballistic conductances, the specific resistance is 1/G − (1/G₁ + 1/G₂)/2, a formula that takes the arriving electrons' directions to be randomised. 1 fΩ m² is 10⁻¹⁵ Ω m².", "adhesion": "The work of separation is the least that was found for a cut at the join, with the foreign atoms free to take any place on either face, so a fast crack may need more. The leads' atoms only relax after each such move, though that can rebuild a face. None comes from or goes to the bulk on parting, so the faces keep any vacancies of the join. The potentials relaxed 828 partings, and r²SCAN their best 6. Those came from two independent searches, whose works differed by 0.14 J/m² (23.4%). They tried other places for the foreign atoms only in cuts that ran among them or within about a plane of the nearest, though then from any depth, and only relaxed the other cuts. Each half keeps the stack's plane lattice, and was shaken and relaxed by r²SCAN, with no other search for reconstructions. The energies are single points with 20 k-points and 0.15 eV of smearing, extrapolated to none, each with a search for lower electronic states, which tries other magnetic orders in r²SCAN only. PBEsol and RPBE use r²SCAN's structures, scaled evenly to their own mean volume of the two leads."}, "checks_and_errors": {"resistance": "This method missed its lab check. On sharp joins of 27 pairs of elemental metals, the main method differed from the resistances measured in cold, mostly sputtered multilayers by a factor of 1.8 on average, with 16 too high, and several off by over threefold. A magnet counted by a quarter of the sum of its two spins' resistances. Without the 4 pairs that mix most in those samples the mean factor was 1.6. Where two pairs' measurements differ by over 75%, it ordered them rightly 83% of the time. Through a layer of h-BN it was many orders of magnitude under the one measurement, whose transferred sheet may not have been in clean contact. We found no usable measurement for a conducting liner, a residue or a compound's join. As a second code, SIESTA with TBtrans repeated 88 of our smaller junctions in PBEsol, on the same structures and by the same formula. Of those, 53 had a liner or residue, and 81 were drawn at random. It gave no result on 2 more. It hadn't finished 2 more. Our DFT code's whole resistance differed from SIESTA's by a median 1.9%, and by at most 17%.", "adhesion": "Works of adhesion missed our lab check, on 12 similar pairs, nearly all with Cu. Clean cells at 0 K differed from the measurements, most of which were made hot, by 99% of their size on average (10 too high).", "our_tests_of_these_stacks": "In 12 stacks, longer leads with refined k-points moved the resistance by under 4%, but by 9% through graphene. In eight, denser k-points moved the work by under 1%. The structure is far less sure. Nearly tied forms have differed twofold in resistance. In ten such joins a repeat of 1.6 to 2 times the area, with nearly the same amount, changed the resistance by a median 11% and by up to 33%. It changed the work by a median 11% and by up to 43%, except that the weakest join's doubled. Those changes include any misses of the searches. In 12 drawn at random, a search of twice the effort from another seed ended over 0.01 J/m² lower twice and higher twice, by up to 0.09 J/m² (about 4% of a typical work). ", "limits": "A join with foreign atoms is in the lowest form that was found with the conductors' faces free to rearrange, and not as a process would leave it. Leads of one conductor are aligned or twinned, so their clean join has no ordinary grain boundary and little or no resistance, whereas two conductors' has its own. The repeat is too small for wide islands. Semilocal functionals can make an oxide or a halide conduct too well."}, "layers_in_r²SCAN": {"lower IrSi": {"crystal": "MnP type", "axes_of_its_indices_A": [5.5, 3.3, 6.3], "surface_cells": 3, "principal_strains_in_the_plane_percent": [0.0, 0.0], "strain_along_the_normal_percent": 0.0}, "Cl": {"atoms": {"Cl": 6}, "atoms_per_nm2": 7.3, "range_of_their_heights_A": 0.0}, "upper IrSi": {"crystal": "MnP type", "axes_of_its_indices_A": [5.5, 3.3, 6.3], "surface_cells": 3, "principal_strains_in_the_plane_percent": [0.0, 0.0], "strain_along_the_normal_percent": 0.0, "least_angle_between_its_closest_rows_and_those_of_the_crystal_below_deg": 0, "orientation": "the lower lead's, turned by 180° about the normal"}, "the_conductor's_atoms_at_the_join_beyond_two_perfect_faces": 0}, "resistance": {"by_method": {"r²SCAN": {"specific_resistance_fOhm_m2": 8.28, "conductance_per_fOhm_m2": 0.08104, "perfect_crystal's_ballistic_conductance_per_fOhm_m2": 0.246, "percent_of_channels_reflected": 67.1, "program's_estimate_of_the_k_sum's_error_in_the_conductance_percent": 1.0}, "PBEsol": {"specific_resistance_fOhm_m2": 8.39, "conductance_per_fOhm_m2": 0.08142, "perfect_crystal's_ballistic_conductance_per_fOhm_m2": 0.257, "percent_of_channels_reflected": 68.4, "program's_estimate_of_the_k_sum's_error_in_the_conductance_percent": 1.0}, "LAK": {"specific_resistance_fOhm_m2": 8.06, "conductance_per_fOhm_m2": 0.08127, "perfect_crystal's_ballistic_conductance_per_fOhm_m2": 0.236, "percent_of_channels_reflected": 65.5, "program's_estimate_of_the_k_sum's_error_in_the_conductance_percent": 1.0}, "PBEsol+SOC": {"specific_resistance_fOhm_m2": 9.39, "conductance_per_fOhm_m2": 0.0746, "perfect_crystal's_ballistic_conductance_per_fOhm_m2": 0.249, "percent_of_channels_reflected": 70.1, "program's_estimate_of_the_k_sum's_error_in_the_conductance_percent": 1.0}}, "range_across_methods_as_percent_of_their_mean": 15.6, "what_it_adds_to_a_via_of_10_by_10_nm_in_r²SCAN_ohm": 82.8}, "adhesion": {"the weakest cut": {"work_of_separation_J_m2": {"r²SCAN": 0.6, "PBEsol": 0.7, "RPBE": 0.16}, "Cl_atoms_on_each_half": {"lower": 3, "upper": 3}, "outer_layers_of_each_relaxed_half_ending_at_its_face": {"lower": "6 Ir + 6 Si (over 0.8 Å) / 2 Cl + 1 Ir + 1 Si (over 1.0 Å) / 1 Cl", "upper": "6 Ir + 3 Si / 3 Si / 5 Ir + 5 Si (over 0.9 Å) / 3 Cl (over 0.6 Å)"}, "work_functions_of_the_parted_faces_in_r²SCAN_eV": {"lower half": 5.47, "upper half": 5.27}}}, "other_low_forms": [{"upper_lead's_orientation": "turned by 180° about the normal from the given form's", "r²SCAN_energy_over_the_given_form_J_m2": 0.005, "r²SCAN_specific_resistance_fOhm_m2": 7.61, "doubts": ["Some of these results are doubtful; see the notes after them."], "notes_on_the_results": {"doubts": ["In r²SCAN: a crystal's potential in the slab strays from its bulk's by over 0.15 eV somewhere, so the slab may be too short."]}}, {"r²SCAN_energy_over_the_given_form_J_m2": 0.008, "r²SCAN_specific_resistance_fOhm_m2": 10.4, "doubts": ["Some of these results are doubtful; see the notes after them."], "notes_on_the_results": {"doubts": ["In r²SCAN: a crystal's potential in the slab strays from its bulk's by over 0.15 eV somewhere, so the slab may be too short."]}}], "with_copper_for_comparison": {"Cu(111) | about 7.5 Cl atoms per nm² | Cu(111)": {"specific_resistance_fOhm_m2": {"r²SCAN": 3.69, "PBEsol": 2.92, "LAK": 4.34}, "work_of_separation_J_m2": {"r²SCAN": 0.26, "PBEsol": 0.26}}}, "bonds_and_charges_in_r²SCAN": {"Cl": {"its_atoms": {"Cl": {"atoms": 6, "mean_bader_charge_e": -0.46, "mean_hirshfeld_moment_muB": 0.0}}, "their_neighbours": {"Cl-Si": {"shortest_A": 3.51}, "Cl-Cl": {"shortest_A": 3.22}, "Cl-Ir": {"shortest_A": 2.37, "within_2.92_A": {"for_each_atom": 2.0, "mean_A": 2.38}}}, "the_leads'_atoms_that_it_touches_beyond_that_range": {"Ir": {"atoms": 12, "mean_bader_charge_e": -1.1, "mean_hirshfeld_moment_muB": 0.0}}}, "the leads' deeper relaxed planes": {"lower IrSi": {"Si": {"atoms": 12, "mean_bader_charge_e": 1.4, "mean_hirshfeld_moment_muB": 0.0}, "Ir": {"atoms": 12, "mean_bader_charge_e": -1.31, "mean_hirshfeld_moment_muB": 0.0}}, "upper IrSi": {"Si": {"atoms": 12, "mean_bader_charge_e": 1.4, "mean_hirshfeld_moment_muB": 0.0}, "Ir": {"atoms": 12, "mean_bader_charge_e": -1.31, "mean_hirshfeld_moment_muB": 0.0}}}, "net_bader_charge_e_per_nm2": {"Cl": -3.4}}, "notes": ["From the bottom up, the repeat's layers of atoms around the Cl are 3 Si / 6 Ir + 6 Si (over 0.8 Å) / 6 Cl / 6 Ir + 6 Si (over 0.8 Å) / 3 Si, with 1.4, 2.5, 2.5 and 1.4 Å between their mean heights. One plane there is crossed by no bond of under 2.76 Å between the leads' atoms.", "On parting, 1 Ir + 1 Si of the leads moved by over 1 Å (up to 4.0), and the work includes whatever that rebuilding gains.", "In r²SCAN, PBEsol, LAK and PBEsol+SOC: a crystal's potential in the slab strays from its bulk's by over 0.15 eV somewhere, so the slab may be too short."], "structure": {"about": "The relaxed slab. Its first 36 atoms and its next 36 are perfect crystal, which the lower and the upper lead continue.", "cell_A": [[8.978, 0.0, 0.0], [-3.537, 9.0969, 0.0], [0.0, 0.0, 40.0]], "atoms_A": [["Si", 4.216, 8.62, 11.39], ["Si", 6.574, 2.556, 11.39], ["Si", 5.395, 5.588, 11.39], ["Si", 0.869, 7.319, 10.866], ["Si", 3.227, 1.255, 10.866], ["Si", 2.048, 4.287, 10.866], ["Ir", 3.098, 6.441, 10.664], ["Ir", 5.456, 0.376, 10.664], ["Ir", 4.277, 3.408, 10.664], ["Ir", -1.4, 6.437, 10.652], ["Ir", 0.958, 0.372, 10.652], ["Ir", -0.221, 3.405, 10.652], ["Ir", 0.996, 5.623, 8.959], ["Ir", -0.183, 8.656, 8.959], ["Ir", 2.175, 2.591, 8.959], ["Ir", 5.476, 5.62, 8.947], ["Ir", 4.297, 8.652, 8.947], ["Ir", 6.655, 2.587, 8.947], ["Si", -1.274, 4.741, 8.745], ["Si", -2.452, 7.773, 8.745], ["Si", -0.095, 1.709, 8.745], ["Si", 4.358, 3.44, 8.221], ["Si", 3.179, 6.472, 8.221], ["Si", 5.537, 0.408, 8.221], ["Si", 0.795, 7.29, 7.238], ["Si", 3.153, 1.226, 7.238], ["Si", 1.974, 4.258, 7.238], ["Si", 6.427, 5.989, 6.714], ["Si", 5.248, 9.022, 6.714], ["Si", 7.606, 2.957, 6.714], ["Ir", -0.323, 5.111, 6.511], ["Ir", -1.502, 8.143, 6.511], ["Ir", 0.856, 2.078, 6.511], ["Ir", 4.157, 5.107, 6.5], ["Ir", 2.978, 8.139, 6.5], ["Ir", 5.336, 2.075, 6.5], ["Si", 4.215, 8.621, 27.623], ["Si", 5.394, 5.589, 27.623], ["Si", 6.573, 2.556, 27.623], ["Si", 0.869, 7.32, 28.147], ["Si", 2.048, 4.288, 28.147], ["Si", 3.227, 1.255, 28.147], ["Ir", 3.098, 6.441, 28.35], ["Ir", 4.277, 3.409, 28.35], ["Ir", 5.456, 0.376, 28.35], ["Ir", -1.4, 6.437, 28.361], ["Ir", -0.221, 3.405, 28.361], ["Ir", 0.958, 0.373, 28.361], ["Ir", 0.996, 5.624, 30.054], ["Ir", 2.175, 2.592, 30.054], ["Ir", -0.183, 8.656, 30.054], ["Ir", 5.476, 5.62, 30.066], ["Ir", 6.655, 2.588, 30.066], ["Ir", 4.297, 8.652, 30.066], ["Si", -1.274, 4.741, 30.268], ["Si", -0.095, 1.709, 30.268], ["Si", -2.453, 7.774, 30.268], ["Si", 4.358, 3.44, 30.793], ["Si", 5.537, 0.408, 30.793], ["Si", 3.179, 6.473, 30.793], ["Si", 0.795, 7.291, 31.775], ["Si", 1.974, 4.259, 31.775], ["Si", 3.153, 1.226, 31.775], ["Si", 6.427, 5.99, 32.3], ["Si", 7.606, 2.958, 32.3], ["Si", 5.248, 9.022, 32.3], ["Ir", -0.323, 5.111, 32.502], ["Ir", 0.856, 2.079, 32.502], ["Ir", -1.502, 8.143, 32.502], ["Ir", 4.157, 5.107, 32.513], ["Ir", 5.336, 2.075, 32.513], ["Ir", 2.978, 8.14, 32.513], ["Ir", -1.16, 8.296, 17.226], ["Ir", 1.247, 2.249, 17.21], ["Ir", -0.006, 5.254, 17.215], ["Ir", 3.338, 8.295, 17.208], ["Ir", 5.733, 2.164, 17.205], ["Ir", 4.51, 5.304, 17.201], ["Si", 5.587, 7.428, 17.009], ["Si", 7.989, 1.349, 17.022], ["Si", 6.726, 4.361, 17.002], ["Si", 2.193, 6.129, 16.581], ["Si", 4.589, -0.001, 16.577], ["Si", 3.459, 3.09, 16.416], ["Si", 2.209, 0.856, 15.58], ["Si", 1.008, 3.905, 15.578], ["Si", -0.2, 6.912, 15.574], ["Si", 4.289, 8.657, 15.015], ["Si", 6.673, 2.562, 15.014], ["Si", 5.481, 5.642, 15.008], ["Ir", -2.463, 7.799, 14.785], ["Ir", -0.073, 1.695, 14.789], ["Ir", -1.297, 4.713, 14.784], ["Ir", 2.013, 7.76, 14.781], ["Ir", 4.439, 1.587, 14.788], ["Ir", 3.164, 4.859, 14.787], ["Ir", 4.42, 6.962, 13.091], ["Ir", 6.786, 0.886, 13.094], ["Ir", 5.577, 3.913, 13.113], ["Ir", -0.091, 6.943, 13.104], ["Ir", 2.295, 0.878, 13.106], ["Ir", 1.095, 3.934, 13.11], ["Si", 2.14, 6.081, 12.879], ["Si", 4.508, -0.008, 12.879], ["Si", 3.317, 3.038, 12.932], ["Si", -1.201, 4.768, 12.359], ["Si", -2.381, 7.804, 12.355], ["Si", -0.007, 1.739, 12.362], ["Ir", -1.16, 8.296, 21.787], ["Ir", -0.006, 5.255, 21.798], ["Ir", 1.246, 2.249, 21.803], ["Ir", 3.338, 8.295, 21.805], ["Ir", 4.51, 5.304, 21.812], ["Ir", 5.733, 2.164, 21.808], ["Si", 5.587, 7.428, 22.004], ["Si", 6.726, 4.362, 22.011], ["Si", 7.989, 1.35, 21.991], ["Si", 2.193, 6.129, 22.432], ["Si", 3.459, 3.091, 22.597], ["Si", 4.589, -0.001, 22.436], ["Si", 2.209, 0.856, 23.433], ["Si", -0.2, 6.913, 23.439], ["Si", 1.008, 3.905, 23.435], ["Si", 4.289, 8.658, 23.998], ["Si", 5.481, 5.642, 24.005], ["Si", 6.673, 2.563, 23.999], ["Ir", -2.463, 7.8, 24.228], ["Ir", -1.297, 4.714, 24.229], ["Ir", -0.073, 1.695, 24.224], ["Ir", 2.013, 7.761, 24.232], ["Ir", 3.164, 4.859, 24.226], ["Ir", 4.439, 1.588, 24.225], ["Ir", 4.42, 6.963, 25.922], ["Ir", 5.576, 3.914, 25.901], ["Ir", 6.786, 0.886, 25.919], ["Ir", -0.091, 6.944, 25.909], ["Ir", 1.094, 3.935, 25.903], ["Ir", 2.295, 0.878, 25.908], ["Si", 2.139, 6.081, 26.134], ["Si", 3.317, 3.039, 26.081], ["Si", 4.508, -0.008, 26.134], ["Si", -1.202, 4.768, 26.654], ["Si", -0.007, 1.739, 26.652], ["Si", -2.381, 7.805, 26.658], ["Cl", 1.539, 2.854, 19.507], ["Cl", 3.979, 5.108, 19.507], ["Cl", -0.896, 8.909, 19.507], ["Cl", 2.723, 8.125, 19.507], ["Cl", 5.126, 2.101, 19.507], ["Cl", 0.2, 5.847, 19.507]]}, "run_times": ["r²SCAN relaxation of a bulk crystal, in our DFT code (8 atoms): 45 s on 8 vCPUs (AMD EPYC).", "r²SCAN relaxation of the bulk crystals on their common plane lattice, in our DFT code (8 atoms): 128 s on 16 vCPUs (Intel Xeon).", "search for the stack's forms with the learned potentials PET-MAD-XS and PET-MAD, 4 runs (150 to 156 atoms): 2,079 to 3,984 s each on 16 vCPUs (AMD EPYC).", "r²SCAN relaxation of the stack, in our DFT code, 13 runs (148 to 156 atoms): 38 to 66 s each on one H100.", "r²SCAN single point of a strained bulk crystal, in our DFT code (8 atoms): 894 s on 16 vCPUs (Intel Xeon).", "r²SCAN single point, in our DFT code, 4 runs (77 to 150 atoms): 136 to 332 s each on one H100.", "search for the weakest cut with the learned potentials PET-MAD-XS and PET-MAD, 2 runs (150 atoms): 616 to 813 s each on 16 vCPUs (AMD EPYC).", "r²SCAN relaxation of one of the parted halves, in our DFT code, 12 runs (72 to 78 atoms): 225 to 658 s each on 16 vCPUs (AMD EPYC, Intel Xeon).", "r²SCAN single point, in our DFT code, in which at least one calculation stopped for want of memory: 957 s on 16 vCPUs (AMD EPYC).", "PBEsol relaxation of a bulk crystal, in our DFT code (8 atoms): 86 s on 16 vCPUs (Intel Xeon).", "PBEsol single point, in our DFT code, 2 runs (73 to 77 atoms): 616 to 1,098 s each on 16 vCPUs (AMD EPYC, Intel Xeon).", "RPBE relaxation of a bulk crystal, in our DFT code (8 atoms): 26 s on 16 vCPUs (AMD EPYC).", "RPBE single point, in our DFT code, 2 runs (73 to 77 atoms): 1,168 to 1,438 s each on 16 vCPUs (AMD EPYC, Intel Xeon).", "r²SCAN single point, in our DFT code (73 atoms): 2,611 s on 16 vCPUs (AMD EPYC).", "PBEsol single point, in our DFT code (150 atoms): 40 s on one H100.", "RPBE single point, in our DFT code (150 atoms): 93 s on one H100.", "r²SCAN transmission in our DFT code, 5 runs (258 atoms): 168 to 774 s each on one H100.", "PBEsol transmission in our DFT code, 2 runs (258 atoms): 104 to 615 s each on one H100.", "LAK transmission in our DFT code, 2 runs (258 atoms): 169 to 901 s each on one H100.", "PBEsol+SOC transmission in our DFT code, 2 runs (258 atoms): 565 to 2,748 s each on one H100."]}